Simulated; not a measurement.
{"formula": "TmAsSe", "space_group": "Pnma", "property": "band gap", "method": {"name": "HSE06, without phonons or spin–orbit coupling", "program": "our DFT code", "known_error": "In our tests HSE06 closed several narrow gaps, of up to 0.3 eV, and an optical one of 0.75 eV. A zero can also be false where the real crystal has a lower symmetry."}, "notes": ["The calculation keeps the crystal's symmetry, so it could miss a gap that needs orbitals or charges to order, or atoms to pair.", "The remaining notes are on the crystal's structure and ground state.", "Tm is calculated as trivalent, with its 4f electrons held in the core, so their moment and levels are left out. Its PAW file is pslibrary's, regenerated with an added f projector that was set by agreement with VASP.", "Tm's empty 4f level may really lie below the conduction band, and narrow the gap."], "caution": "The crystal's structure or ground state is in some doubt; see the notes after the results.", "values": {"band_gap_eV": 0.0}, "structure": {"cell": {"a": 17.257, "b": 3.85, "c": 3.88}, "sites": [["Tm", "4c", 0.1397, 0.25, 0.2358], ["As", "4c", 0.0015, 0.25, 0.7168], ["Se", "4c", 0.3124, 0.25, 0.2381]], "relaxed_in": "r²SCAN", "starting_structure": "a calculated one from the Materials Project"}, "ground_state": {"method": "r²SCAN", "program": "our DFT code", "energy_above_hull_meV_per_atom": 0, "band_gap_eV": 0.0, "magnetic_order_without_4f_moments": "none"}, "notes_on_the_results": {"notes": ["The bands touch, cross or nearly do, so any gap is under 0.05 eV.", "The band edges aren't followed once the gap has closed, so how far the bands overlap or have crossed is unknown.", "The remaining notes are on the crystal's structure and ground state.", "The ground state's bands, in r²SCAN, touch or overlap only slightly, and that functional can close a real gap."]}, "run_times": {"this_property": ["Our DFT code, HSE06 single point with band energies (12 atoms, 96 k-points, bands at 8 k-points): 8.4 min on 16 vCPUs (AMD EPYC)."]}}